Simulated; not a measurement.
{"formula": "K2MoBr5Cl", "space_group": "C2", "property": "lattice thermal conductivity", "of": {"temperature_K": 300}, "method": {"name": "harmonic phonons by finite displacements in r²SCAN+U+rVV10", "program": "Our DFT code for the forces and phonopy 4.13 for the interpolation, with our own scripts for the force constants and sums", "known_error": "In our tests of r²SCAN, 11 of 136 crystals with a measured structure had an imaginary mode, and in 7 crystals whose lowest mode was at 20i to 73i cm⁻¹, VASP's lay within 9 cm⁻¹ of it."}, "notes": ["The remaining notes are on the crystal's structure and ground state.", "r²SCAN+U+rVV10 can choose the wrong magnetic order, or give one to a crystal that really has none.", "With a U, an order of the d orbitals can distort a crystal far more than it really does."], "caution": "Some of these results are doubtful; see the notes after them.", "structure": {"cell": {"a": 10.021, "b": 10.08, "c": 7.319, "beta": 132.89}, "sites": [["K", "2a", 0, 0, 0], ["K", "2a", 0, 0.4893, 0], ["Mo", "2b", 0, 0.7472, 0.5], ["Br", "2b", 0, 0.4959, 0.5], ["Br", "4c", 0.2131, 0.7459, 0.9805], ["Br", "4c", 0.2239, 0.2424, 0.4505], ["Cl", "2b", 0, 0.9826, 0.5]], "relaxed_in": "r²SCAN+U+rVV10 (U = 2.7 eV on Mo)", "starting_structure": "a calculated one from the Alexandria database"}, "values": {"conductivity_W_per_m_K": null}, "ground_state": {"method": "r²SCAN+U+rVV10", "program": "our DFT code", "energy_above_hull_meV_per_atom": 19, "magnetic_order": "antiferromagnetic"}, "notes_on_the_results": {"notes": ["No conductivity was calculated, since the Boltzmann equation needs every phonon to be real.", "There are imaginary modes at 3 of the 6 wavevectors that were calculated. The lowest calculated mode is 37i cm⁻¹ at Γ. It has 74% of its kinetic energy on Br and 19% on Cl. Cl moves furthest. So the crystal would distort at 0 K, unless zero-point motion prevents it. Heat can make such a structure stable, which harmonic phonons can't show.", "Its d or f orbitals are ordered, and how its modes split depends on which of their states the search found.", "The remaining notes are on the crystal's structure and ground state.", "The crystal's relaxation began in space group I4mm with 9 atoms in the primitive cell, and didn't keep that symmetry.", "The gap in r²SCAN+U+rVV10 may be too narrow, but a U on Mo or W can also open a gap in a crystal that is really a metal."]}, "run_times": {"this_property": ["Our DFT code, r²SCAN+U+rVV10 single point, 131 runs (spin-polarised): from 47 s (18 atoms, 108 k-points) to 6.9 min (36 atoms, 54 k-points) on 16 vCPUs, summing to 4.7 h.", "Our DFT code, PBEsol+U single point, 4 runs (18 atoms, spin-polarised): from 19 s (16 k-points, light settings) to 36 s (24 k-points) on 4 vCPUs (Intel Xeon), summing to 97 s.", "Our DFT code, PBEsol+U single point, 2 runs (18 atoms, spin-polarised): 16 s (72 k-points) and 35 s (128 k-points) on 16 vCPUs (Intel Xeon).", "Our DFT code, PBEsol+U search for the lowest filling of the orbitals, 2 runs (18 atoms, 4 k-points, spin-polarised, light settings): 33 to 99 s each on 4 vCPUs (Intel Xeon).", "Our DFT code, PBEsol+U relaxation (18 atoms, 32 k-points, spin-polarised, 6 steps): 23 s on 16 vCPUs (Intel Xeon).", "Our DFT code, PBEsol+U single point with band energies, 2 runs (18 atoms, 72 k-points, spin-polarised): 28 s (bands at 21 k-points) and 74 s (bands at 88 k-points) on 16 vCPUs (Intel Xeon).", "Our DFT code, PBEsol+U DFPT permittivity and Born charges with their ground state (18 atoms, 72 k-points, 288-point k-mesh for the field's response in a reduced basis, spin-polarised): 13 min on 16 vCPUs (Intel Xeon).", "phonopy, phonon spectrum and thermal properties from given force constants (9 atoms): 3 s on 4 vCPUs (Intel Xeon).", "phonopy, phonon density of states from given force constants (9 atoms): 2 s on 4 vCPUs (Intel Xeon).", "Together these used 79 vCPU-hours."]}}